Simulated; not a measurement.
{"formula": "LiPaAsO", "space_group": "P4/nmm", "property": "plasma frequency and Fermi velocity", "method": {"name": "r²SCAN", "program": "The DFT code and BoltzTraP2 26.3.1", "known_error": "In our tests on 28 metals, its plasma frequencies missed the measured ones by 13% in the median and were mostly too high, most of all in the magnets Fe and FeSn, at 1.7 and 2.6 times the measured."}, "notes": ["BoltzTraP2 interpolated the bands from 6575 irreducible k-points. The sums over the Fermi surface are at 300 K, without spin–orbit coupling. The plasma frequency is Drude's, unscreened. All electrons are taken to have one mean free path λ, which isn't calculated. Correlations that make electrons heavier are left out.", "In reality an actinide's 5f bands are much changed by spin–orbit coupling and by correlation, which are left out, so these figures are only a rough guide wherever those bands reach the Fermi level.", "These are the figures of the magnetic order that is given, and can change much with that order.", "The remaining notes are on the crystal's structure and ground state.", "Few compounds of Pa have been made, so a missing competing phase is likelier than usual.", "A partly filled 5f shell has several states in r²SCAN, and a calculation can end in one that is up to 0.1 eV per atom above the lowest, with another gap and another ranking of the magnetic orders. In our tests, r²SCAN's volumes for metals with moments on uranium, plutonium or americium ran from 6% too small to 15% too large.", "The ground state's moments on protactinium are the spins alone, without the orbital moments that spin–orbit coupling brings. The real moments on protactinium, and their order, may be quite different, and in many such metals they vanish.", "DFT can miss strong correlation in the 5f bands of protactinium, so the real states at the Fermi level may be quite different.", "r²SCAN can give a metal moments that are too large, or that the real one lacks, and can choose the wrong order."], "structure": {"origin_choice": 2, "cell": {"a": 3.869, "c": 8.92}, "sites": [["Li", "2a", 0.75, 0.25, 0], ["Pa", "2c", 0.25, 0.25, 0.35], ["As", "2c", 0.25, 0.25, 0.8092], ["O", "2b", 0.75, 0.25, 0.5]], "relaxed_in": "r²SCAN", "starting_structure": "a calculated one from the Alexandria database"}, "values": {"plasma_frequency_eV": 1.11, "rms_fermi_velocity_1e5_m_per_s": 1.78, "resistivity_times_mean_free_path_1e-16_ohm_m2": 74.6, "lowest_plasma_frequency_eV": 1.05, "highest_plasma_frequency_eV": 1.14, "resistivity_times_mean_free_path_along_best_axis_1e-16_ohm_m2": 72.8, "resistivity_times_mean_free_path_along_worst_axis_1e-16_ohm_m2": 78.6, "spin_polarisation_of_current_percent": 86}, "ground_state": {"method": "r²SCAN", "program": "dft", "energy_above_hull_meV_per_atom": 0, "magnetic_order": "ferromagnetic"}, "notes_on_the_results": {"notes": ["The plasma frequency is 1.14 eV in the ab plane and 1.05 along c, with a root mean square of 1.11.", "The resistivity times λ is 72.8 × 10⁻¹⁶ Ω m² in the ab plane and 78.6 along c, with a harmonic mean of 74.6.", "The mean plasma frequency is 1.07 eV for the majority spin and 0.29 eV for the minority spin, which add in squares. In these sums the two spins have 0.23 and 0.02 states per eV and atom, with root-mean-square velocities of 1.77 and 1.87 × 10⁵ m/s. With one relaxation time, the current's spin polarisation is 86%, in favour of the majority spin.", "The remaining notes are on the crystal's structure and ground state.", "Spin–orbit coupling takes the ground state's density of states at the Fermi level from 0.30 to 0.39 per eV per atom."]}, "run_times": {"this_property": ["r²SCAN single point with band energies, 16 runs (8 atoms, 648 k-points, spin-polarised): from 10 s (bands at 360 k-points) to 63 s (bands at 1,315 k-points) on 16 vCPUs, summing to 7.7 min.", "BoltzTraP2, band interpolation and Boltzmann transport, 5 runs (8 atoms, 8 bands): from 3 s (72 irreducible k-points) to 43 s (2,439 irreducible k-points) on 4 vCPUs (AMD EPYC), summing to 59 s.", "BoltzTraP2, band interpolation and Boltzmann transport (8 atoms, 8 bands, 6,575 irreducible k-points): 3.3 min on 32 vCPUs (AMD EPYC).", "Together these used 3.9 vCPU-hours."]}}